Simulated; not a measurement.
{"material": "TiPt₃ on Ge(111)", "family": "metallic compounds on silicon and germanium", "design": {"semiconductor": "Ge", "face": "(111)", "contact": "TiPt3"}, "name": "TiPt₃ on Ge(111)", "semiconductor": "Ge", "semiconductor_face": "(111)", "contact": "TiPt3", "contact_structure": "relaxed from COD 1539263", "contact_space_group": "Pm-3m", "spin": "none, so any magnetic order is left out", "terminating_element": null, "segregated_element": null, "method": "Periodic cells of alternating semiconductor and contact, each with two interfaces and its own orientation of the contact, which takes the strain. The learned potential PET-MAD chose each cell's endings and arrangement. Our DFT code then relaxed all but the semiconductor's middle in r²SCAN (PAW, 480 eV). A barrier joins r²SCAN's Fermi level to the bulk's HSE06 band edges through the electrostatic potential in that middle, with spin–orbit coupling in the valence edge. It and the interface energy are means of the cell's two interfaces. The interface energy is against the bulk semiconductor and the strained contact, whose strain energy is the learned potential's, at the chemical potentials given, which are in the middle of any range that is left free, and against the pure element for any added atoms. That with no reservoir has each cell at the potentials that favour it least, of those that the two crystals allow. A relaxation has settled once its forces are under 0.12 eV/Å and the next step promises under 0.03 eV, or once they are under 0.35 eV/Å and two steps have gained under 0.03 eV.", "check_against_measurements": {"summary": "This method failed its comparison with measurements on such contacts. Against published barriers of 12 compound contacts on Si and Ge, half of them sputtered nitrides and most with one reading, it was 0.30 eV off (root mean square). The difference between two contacts was 0.36 eV off, which is worse than the 0.26 eV of predicting none, and had the right sign in only 7 of 18 pairs that differ by 0.2 eV or more. Three of the nitrides, including the worst miss, had an amorphous layer at the interface, which the calculation lacks, but it fails without them too. SiGe and interface energies are unchecked. So these values are this method's, and aren't known to be a real contact's.", "properties": {}}, "known_limit": "In the comparison with measurements, six of the seven contacts on Ge whose electron barriers were calculated under 0.35 eV measure 0.49 to 0.60 eV. So a low calculated electron barrier on Ge, or a high one for holes, is probably not a real contact's.", "notes": ["every interface is clean and at 0 K; the search lets the outer 3 to 4 Å of each crystal mix, which for a reactive metal can take up most or all of the contact, as that may be only 11 Å thick", "the search is short and can miss the lowest arrangement, and the barriers have no image lowering or band bending", "the k-mesh is shifted to leave out the zone's centre, so states at a band's very edge aren't sampled; a negative barrier means that the Fermi level lies in the band, and its size is rough", "VASP supplied the band edges' small steps from the k-mesh to the true extrema, and the spin–orbit shift"], "caution": "Some of these results are doubtful; see the notes after them.", "electron_barrier_eV": 0.75, "hole_barrier_eV": -0.1, "hse06_band_gap_eV": 0.65, "interface_energy_J_per_m2": 0.65, "interface_energy_with_no_reservoir_J_per_m2": 0.83, "values_are": "means over the cells", "cells_without_a_result": 0, "barrier_standard_error_eV": 0.1, "barrier_standard_error_is": "from the 0.14 eV by which such a contact's cells usually scatter", "chemical_potentials_against_the_elements_eV": {"Ge": 0.0, "Ti": -1.84, "Pt": -0.61}, "cells": [{"contact_face": "(111)", "contact_strains_percent": [-4.3, -4.3], "area_angstrom2": 97.6, "formula": "Ge111Pt73Ti23", "electron_barrier_eV": 0.72, "hole_barrier_eV": -0.07, "interface_energy_J_per_m2": 0.65, "rough_electron_barriers_at_the_semiconductors_upper_and_lower_faces_from_the_field_in_its_middle_eV": [0.79, 0.65], "k_mesh": [4, 4, 1], "largest_force_eV_per_angstrom": 0.083, "relaxation_settled": true, "thickest_mixed_layer_angstrom": 3.7, "contact_atoms": 96, "contact_atoms_over_3.6_angstrom_from_the_semiconductors": 36, "structure_from_the_learned_potential": {"lattice_angstrom": [[-2.007, 10.427, 0.0], [-8.027, -6.951, 0.0], [-0.622, 0.363, 40.268]], "species": ["Ti", "Ti", "Ti", "Ti", "Pt", "Pt", "Pt", "Pt", "Pt", "Pt", "Pt", "Pt", "Pt", "Pt", "Pt", "Pt", "Ge", "Ge", "Ti", "Ti", "Ge", "Ge", "Ge", "Ti", "Pt", "Pt", "Pt", "Pt", "Pt", "Pt", "Pt", "Pt", "Pt", "Ge", "Ge", "Ge", "Ge", "Ge", "Pt", "Pt", "Ge", "Pt", "Ge", "Pt", "Ge", "Ge", "Ge", "Ge", "Ge", "Ge", "Ge", "Ge", "Ge", "Ge", "Ge", "Ge", "Ge", "Ge", "Ge", "Ge", "Ge", "Ge", "Ge", "Ge", "Ge", "Ge", "Ge", "Ge", "Ge", "Ge", "Ge", "Ge", "Ge", "Ge", "Ge", "Ge", "Ge", "Ge", "Ge", "Ge", "Ge", "Ge", "Ge", "Ge", "Ge", "Ge", "Ge", "Ge", "Ge", "Ge", "Ge", "Ge", "Ge", "Ge", "Ge", "Ge", "Ge", "Ge", "Ge", "Ge", "Ge", "Ge", "Ge", "Ge", "Ge", "Ge", "Ge", "Ge", "Ge", "Ge", "Ge", "Ge", "Ge", "Ge", "Ge", "Ge", "Ge", "Ge", "Ge", "Ge", "Ge", "Ge", "Ge", "Ge", "Ge", "Ge", "Ge", "Ge", "Ge", "Ge", "Ge", "Ge", "Ge", "Pt", "Pt", "Pt", "Pt", "Pt", "Ge", "Ge", "Ge", "Ge", "Ge", "Pt", "Pt", "Pt", "Pt", "Ti", "Ti", "Pt", "Ti", "Pt", "Ge", "Ti", "Pt", "Ge", "Ge", "Ge", "Ge", "Pt", "Pt", "Pt", "Pt", "Pt", "Pt", "Pt", "Pt", "Pt", "Pt", "Pt", "Pt", "Ti", "Ti", "Ti", "Ti", "Pt", "Pt", "Pt", "Pt", "Pt", "Pt", "Pt", "Pt", "Ti", "Ti", "Ti", "Ti", "Pt", "Pt", "Pt", "Pt", "Pt", "Pt", "Pt", "Pt", "Pt", "Pt", "Pt", "Pt", "Ti", "Ti", "Ti", "Ti", "Pt", "Pt", "Pt", "Pt"], "cartesian_positions_angstrom": [[-5.239, 1.623, -16.59], [-0.197, 0.118, -16.622], [-4.286, -3.616, -17.177], [-1.236, 5.133, -17.09], [-2.802, 0.719, -16.511], [-3.764, 5.903, -16.951], [-2.279, -1.89, -16.684], [-2.951, 3.437, -16.256], [-6.938, -2.862, -16.809], [-6.102, -5.308, -16.262], [-4.798, -1.117, -16.684], [-5.603, 4.15, -16.039], [-7.744, 2.449, -16.336], [-7.308, -0.168, -16.519], [-1.774, 7.724, -16.391], [-1.206, 1.16, -14.382], [-7.371, -4.092, -14.474], [-4.538, 6.356, -14.663], [-3.115, 8.929, -14.366], [-6.286, -1.553, -14.57], [-3.674, 0.446, -14.187], [-2.138, 3.671, -13.952], [-6.384, 3.018, -13.98], [-8.166, 0.834, -14.172], [-3.741, -2.029, -14.012], [-8.822, 3.445, -13.959], [-2.159, 6.202, -13.879], [-7.006, 5.845, -13.805], [-4.487, 4.38, -13.169], [-5.883, 0.795, -12.954], [-8.078, -2.36, -12.799], [-3.01, 2.021, -12.246], [-1.789, 8.428, -12.148], [-5.303, -1.515, -11.993], [-2.329, -1.84, -11.881], [-8.555, 4.117, -11.584], [-6.012, 5.783, -11.464], [-1.266, 6.112, -11.335], [-6.227, -3.712, -11.249], [-0.944, 0.35, -11.177], [-7.518, 1.24, -11.103], [-3.681, 6.369, -11.028], [-0.849, 2.827, -10.964], [-6.158, 3.33, -10.966], [-3.654, 0.088, -10.829], [-3.721, 3.845, -10.736], [-6.038, -3.509, -8.792], [-0.115, -0.002, -8.813], [-7.991, 0.05, -8.767], [-3.952, 6.904, -8.657], [-1.925, 3.45, -8.63], [-6.069, 3.482, -8.555], [-4.008, -0.001, -8.441], [-7.959, -2.271, -7.825], [-1.98, 8.132, -7.846], [-4.013, -2.386, -7.831], [-8.126, 4.64, -7.819], [-6.039, 1.162, -7.751], [-3.993, 4.621, -7.746], [-1.986, 1.159, -7.735], [-8.027, -2.317, -5.325], [-2.007, 8.11, -5.325], [-6.02, 1.158, -5.325], [-8.027, 4.634, -5.325], [-2.007, 1.158, -5.325], [-4.013, 4.634, -5.325], [-4.013, -2.317, -5.325], [-6.02, -1.158, -4.506], [-8.027, 2.317, -4.506], [-4.013, 2.317, -4.506], [-6.02, 5.793, -4.506], [-8.027, -4.634, -4.506], [-2.007, 5.793, -4.506], [-2.007, -1.158, -4.506], [-6.02, -1.158, -2.048], [-8.027, 2.317, -2.048], [-4.013, 2.317, -2.048], [-6.02, 5.793, -2.048], [-8.027, -4.634, -2.048], [-2.007, 5.793, -2.048], [-2.007, -1.158, -2.048], [-4.013, 0.0, -1.229], [-6.02, 3.476, -1.229], [-2.007, 3.476, -1.229], [-4.013, 6.951, -1.229], [-6.02, -3.476, -1.229], [-8.027, 0.0, -1.229], [-2.007, 10.427, -1.229], [-4.013, 0.0, 1.229], [-6.02, 3.476, 1.229], [-2.007, 3.476, 1.229], [-4.013, 6.951, 1.229], [-6.02, -3.476, 1.229], [-8.027, 0.0, 1.229], [0.0, 0.0, 1.229], [-2.007, 1.158, 2.048], [-4.013, 4.634, 2.048], [-8.027, -2.317, 2.048], [-2.007, 8.11, 2.048], [-4.013, -2.317, 2.048], [-6.02, 1.158, 2.048], [-8.027, 4.634, 2.048], [-2.007, 1.158, 4.506], [-4.013, 4.634, 4.506], [-8.027, -2.317, 4.506], [-2.007, 8.11, 4.506], [-4.013, -2.317, 4.506], [-6.02, 1.158, 4.506], [-8.027, 4.634, 4.506], [-8.027, -4.634, 5.325], [-2.007, 5.793, 5.325], [-6.02, -1.158, 5.325], [-8.027, 2.317, 5.325], [-2.007, -1.158, 5.325], [-4.013, 2.317, 5.325], [-6.02, 5.793, 5.325], [-8.026, 2.294, 7.728], [-8.049, -4.676, 7.745], [-4.058, 2.308, 7.771], [-1.994, 5.843, 7.821], [-6.057, 5.771, 7.786], [-2.012, -1.168, 7.834], [-5.974, -1.119, 7.887], [-2.034, 3.478, 8.469], [-9.992, 3.443, 8.58], [-6.086, 3.445, 8.654], [-8.002, 0.048, 8.68], [-6.112, -3.496, 8.706], [-4.062, 6.929, 8.697], [-3.914, 0.075, 8.802], [-9.195, 3.93, 10.877], [-1.994, 3.037, 10.881], [-6.901, 5.836, 10.909], [-3.178, 0.82, 11.044], [-6.658, 3.388, 11.062], [-7.324, -3.955, 11.141], [-7.752, 0.479, 11.106], [-4.448, 6.814, 11.111], [-6.642, -1.594, 11.446], [-5.475, 1.282, 11.636], [-4.283, 4.301, 11.466], [-2.127, 7.301, 11.728], [-2.934, -1.364, 11.999], [-8.996, -2.049, 12.327], [-0.799, 1.28, 12.75], [-8.884, 2.374, 12.815], [-4.878, -2.816, 12.687], [-2.635, 3.027, 13.653], [-7.495, -3.43, 13.861], [-4.938, 1.23, 14.025], [-8.18, -0.01, 13.921], [-5.148, 3.95, 13.738], [-2.676, 0.252, 14.072], [-3.047, 8.596, 14.103], [-2.714, 6.026, 13.969], [-5.73, -1.089, 14.178], [-7.087, 2.509, 14.535], [-5.325, 6.358, 14.044], [-9.49, 3.947, 14.672], [-1.174, 3.448, 15.863], [-7.191, -1.772, 16.088], [-3.13, 1.738, 16.193], [-6.724, -4.476, 16.081], [-2.645, -0.858, 16.341], [-4.109, 7.008, 16.157], [-2.15, 8.849, 16.516], [-7.676, 0.833, 16.45], [-3.65, 4.298, 16.039], [-6.167, 5.187, 16.114], [-8.004, 3.462, 16.782], [-5.16, 0.01, 16.572], [-5.49, 2.616, 17.069], [-1.665, 6.021, 16.495], [-4.683, -2.681, 16.47], [-0.783, 0.987, 17.086], [-2.698, 7.081, 18.699], [-6.661, 3.666, 19.321], [-1.646, 1.949, 19.318], [-5.726, -1.644, 18.679], [-8.21, -0.764, 18.719], [-4.157, 2.8, 19.332], [-7.167, -5.897, 19.262], [-3.183, -2.463, 18.631], [-7.73, -3.371, 18.34], [-3.627, 0.278, 18.7], [-8.659, 1.938, 18.842], [-4.695, 5.293, 18.335], [-2.212, 4.419, 18.474], [-6.199, 0.98, 19.048], [-1.18, -0.739, 19.069], [-5.196, -4.265, 18.474], [-8.844, -2.52, 20.877], [-4.79, 1.011, 21.405], [-9.791, 2.755, 21.452], [-5.823, 6.153, 20.851], [-6.318, -3.376, 20.825], [-2.27, 0.179, 21.413], [-7.297, 1.888, 21.45], [-3.306, 5.315, 20.864], [-7.729, 4.509, 21.805], [-3.806, 7.902, 21.341], [-6.829, -0.828, 21.347], [-2.706, 2.783, 21.854], [-8.252, -5.003, 21.699], [-4.264, -1.598, 21.028], [-9.306, 0.151, 21.114], [-5.254, 3.655, 21.738]]}, "structure_relaxed_in_r2scan": {"lattice_angstrom": [[-2.007, 10.427, 0.0], [-8.027, -6.951, 0.0], [-0.581, 0.473, 40.167]], "species": ["Ti", "Ti", "Ti", "Ti", "Pt", "Pt", "Pt", "Pt", "Pt", "Pt", "Pt", "Pt", "Pt", "Pt", "Pt", "Pt", "Ge", "Ge", "Ti", "Ti", "Ge", "Ge", "Ge", "Ti", "Pt", "Pt", "Pt", "Pt", "Pt", "Pt", "Pt", "Pt", "Pt", "Ge", "Ge", "Ge", "Ge", "Ge", "Pt", "Pt", "Ge", "Pt", "Ge", "Pt", "Ge", "Ge", "Ge", "Ge", "Ge", "Ge", "Ge", "Ge", "Ge", "Ge", "Ge", "Ge", "Ge", "Ge", "Ge", "Ge", "Ge", "Ge", "Ge", "Ge", "Ge", "Ge", "Ge", "Ge", "Ge", "Ge", "Ge", "Ge", "Ge", "Ge", "Ge", "Ge", "Ge", "Ge", "Ge", "Ge", "Ge", "Ge", "Ge", "Ge", "Ge", "Ge", "Ge", "Ge", "Ge", "Ge", "Ge", "Ge", "Ge", "Ge", "Ge", "Ge", "Ge", "Ge", "Ge", "Ge", "Ge", "Ge", "Ge", "Ge", "Ge", "Ge", "Ge", "Ge", "Ge", "Ge", "Ge", "Ge", "Ge", "Ge", "Ge", "Ge", "Ge", "Ge", "Ge", "Ge", "Ge", "Ge", "Ge", "Ge", "Ge", "Ge", "Ge", "Ge", "Ge", "Ge", "Ge", "Ge", "Ge", "Pt", "Pt", "Pt", "Pt", "Pt", "Ge", "Ge", "Ge", "Ge", "Ge", "Pt", "Pt", "Pt", "Pt", "Ti", "Ti", "Pt", "Ti", "Pt", "Ge", "Ti", "Pt", "Ge", "Ge", "Ge", "Ge", "Pt", "Pt", "Pt", "Pt", "Pt", "Pt", "Pt", "Pt", "Pt", "Pt", "Pt", "Pt", "Ti", "Ti", "Ti", "Ti", "Pt", "Pt", "Pt", "Pt", "Pt", "Pt", "Pt", "Pt", "Ti", "Ti", "Ti", "Ti", "Pt", "Pt", "Pt", "Pt", "Pt", "Pt", "Pt", "Pt", "Pt", "Pt", "Pt", "Pt", "Ti", "Ti", "Ti", "Ti", "Pt", "Pt", "Pt", "Pt"], "cartesian_positions_angstrom": [[-5.251, 1.569, -16.482], [-0.229, 0.008, -16.571], [-4.322, -3.691, -17.065], [-1.256, 5.038, -17.018], [-2.824, 0.652, -16.423], [-3.775, 5.827, -16.968], [-2.288, -1.962, -16.676], [-3.026, 3.382, -16.223], [-6.936, -2.873, -16.789], [-6.217, -5.354, -16.232], [-4.803, -1.156, -16.722], [-5.662, 4.126, -16.014], [-7.761, 2.392, -16.344], [-7.31, -0.21, -16.528], [-1.783, 7.646, -16.389], [-1.146, 1.156, -14.343], [-7.387, -4.032, -14.427], [-4.543, 6.364, -14.692], [-3.143, 8.865, -14.316], [-6.252, -1.536, -14.598], [-3.572, 0.366, -14.083], [-2.105, 3.644, -13.958], [-6.353, 2.98, -13.925], [-8.125, 0.786, -14.142], [-3.778, -2.089, -13.87], [-8.809, 3.36, -14.026], [-2.187, 6.207, -13.863], [-7.023, 5.829, -13.841], [-4.451, 4.362, -13.212], [-5.809, 0.789, -12.92], [-8.042, -2.225, -12.787], [-2.954, 1.98, -12.198], [-1.783, 8.504, -12.121], [-5.48, -1.592, -11.958], [-2.317, -1.722, -11.783], [-8.488, 4.026, -11.656], [-6.023, 5.788, -11.508], [-1.312, 6.19, -11.339], [-6.274, -3.822, -11.225], [-0.812, 0.44, -11.128], [-7.481, 1.217, -11.082], [-3.716, 6.427, -11.045], [-0.872, 2.91, -10.974], [-6.14, 3.343, -10.982], [-3.825, 0.084, -10.848], [-3.721, 3.857, -10.782], [-6.045, -3.511, -8.78], [-0.103, 0.044, -8.775], [-7.974, 0.088, -8.737], [-3.966, 6.937, -8.665], [-1.93, 3.507, -8.646], [-6.041, 3.509, -8.56], [-4.022, 0.021, -8.442], [-7.953, -2.249, -7.821], [-1.982, 8.165, -7.856], [-4.027, -2.373, -7.832], [-8.106, 4.646, -7.813], [-6.023, 1.2, -7.738], [-4.005, 4.66, -7.746], [-1.994, 1.205, -7.749], [-8.027, -2.317, -5.325], [-2.007, 8.11, -5.325], [-6.02, 1.158, -5.325], [-8.027, 4.634, -5.325], [-2.007, 1.158, -5.325], [-4.013, 4.634, -5.325], [-4.013, -2.317, -5.325], [-6.02, -1.158, -4.506], [-8.027, 2.317, -4.506], [-4.013, 2.317, -4.506], [-6.02, 5.793, -4.506], [-8.027, -4.634, -4.506], [-2.007, 5.793, -4.506], [-2.007, -1.158, -4.506], [-6.02, -1.158, -2.048], [-8.027, 2.317, -2.048], [-4.013, 2.317, -2.048], [-6.02, 5.793, -2.048], [-8.027, -4.634, -2.048], [-2.007, 5.793, -2.048], [-2.007, -1.158, -2.048], [-4.013, 0.0, -1.229], [-6.02, 3.476, -1.229], [-2.007, 3.476, -1.229], [-4.013, 6.951, -1.229], [-6.02, -3.476, -1.229], [-8.027, 0.0, -1.229], [-2.007, 10.427, -1.229], [-4.013, 0.0, 1.229], [-6.02, 3.476, 1.229], [-2.007, 3.476, 1.229], [-4.013, 6.951, 1.229], [-6.02, -3.476, 1.229], [-8.027, 0.0, 1.229], [0.0, 0.0, 1.229], [-2.007, 1.158, 2.048], [-4.013, 4.634, 2.048], [-8.027, -2.317, 2.048], [-2.007, 8.11, 2.048], [-4.013, -2.317, 2.048], [-6.02, 1.158, 2.048], [-8.027, 4.634, 2.048], [-2.007, 1.158, 4.506], [-4.013, 4.634, 4.506], [-8.027, -2.317, 4.506], [-2.007, 8.11, 4.506], [-4.013, -2.317, 4.506], [-6.02, 1.158, 4.506], [-8.027, 4.634, 4.506], [-8.027, -4.634, 5.325], [-2.007, 5.793, 5.325], [-6.02, -1.158, 5.325], [-8.027, 2.317, 5.325], [-2.007, -1.158, 5.325], [-4.013, 2.317, 5.325], [-6.02, 5.793, 5.325], [-8.011, 2.286, 7.732], [-8.002, -4.669, 7.745], [-4.04, 2.335, 7.778], [-1.988, 5.831, 7.828], [-6.036, 5.787, 7.758], [-1.994, -1.159, 7.858], [-5.948, -1.13, 7.893], [-1.989, 3.459, 8.508], [-9.966, 3.456, 8.589], [-6.069, 3.477, 8.624], [-7.992, 0.024, 8.66], [-6.055, -3.497, 8.707], [-4.054, 6.923, 8.696], [-3.91, 0.095, 8.791], [-9.186, 3.94, 10.889], [-1.913, 2.958, 10.923], [-6.933, 5.878, 10.856], [-3.22, 0.806, 11.058], [-6.637, 3.419, 11.034], [-7.36, -4.001, 11.287], [-7.78, 0.479, 11.068], [-4.422, 6.84, 11.12], [-6.742, -1.603, 11.561], [-5.523, 1.296, 11.638], [-4.276, 4.293, 11.434], [-2.108, 7.311, 11.689], [-3.022, -1.392, 11.984], [-9.085, -2.095, 12.403], [-0.846, 1.174, 12.809], [-8.868, 2.359, 12.79], [-4.924, -2.858, 12.702], [-2.64, 2.99, 13.663], [-7.555, -3.44, 13.896], [-4.928, 1.22, 14.016], [-8.162, -0.014, 13.906], [-5.134, 3.954, 13.74], [-2.712, 0.203, 14.131], [-3.031, 8.624, 14.008], [-2.791, 6.053, 13.951], [-5.771, -1.091, 14.165], [-7.06, 2.48, 14.492], [-5.39, 6.349, 14.066], [-9.432, 3.922, 14.654], [-1.178, 3.43, 15.925], [-7.196, -1.783, 16.125], [-3.142, 1.724, 16.22], [-6.707, -4.492, 16.082], [-2.663, -0.864, 16.416], [-4.133, 7.001, 16.143], [-2.156, 8.829, 16.433], [-7.691, 0.821, 16.467], [-3.641, 4.298, 16.011], [-6.165, 5.158, 16.131], [-8.025, 3.437, 16.766], [-5.174, 0.004, 16.585], [-5.498, 2.622, 17.024], [-1.664, 6.025, 16.413], [-4.694, -2.684, 16.376], [-0.781, 0.99, 17.07], [-2.687, 7.08, 18.638], [-6.677, 3.66, 19.271], [-1.667, 1.944, 19.268], [-5.734, -1.657, 18.649], [-8.226, -0.778, 18.704], [-4.169, 2.795, 19.265], [-7.182, -5.924, 19.205], [-3.198, -2.501, 18.596], [-7.727, -3.369, 18.354], [-3.659, 0.249, 18.739], [-8.676, 1.916, 18.856], [-4.71, 5.302, 18.343], [-2.22, 4.416, 18.418], [-6.22, 0.971, 19.025], [-1.205, -0.754, 19.027], [-5.227, -4.267, 18.457], [-8.865, -2.504, 20.854], [-4.764, 1.08, 21.356], [-9.785, 2.791, 21.376], [-5.826, 6.205, 20.806], [-6.327, -3.329, 20.817], [-2.262, 0.231, 21.377], [-7.284, 1.93, 21.399], [-3.315, 5.363, 20.78], [-7.736, 4.561, 21.744], [-3.807, 7.946, 21.219], [-6.818, -0.783, 21.228], [-2.706, 2.828, 21.837], [-8.252, -4.993, 21.626], [-4.25, -1.533, 20.949], [-9.302, 0.176, 21.099], [-5.248, 3.696, 21.681]]}}, {"contact_face": "(111)", "contact_strains_percent": [-4.3, -4.3], "area_angstrom2": 97.6, "formula": "Ge113Pt72Ti23", "electron_barrier_eV": 0.78, "hole_barrier_eV": -0.13, "interface_energy_J_per_m2": 0.65, "k_mesh": [4, 4, 1], "largest_force_eV_per_angstrom": 0.053, "relaxation_settled": true, "thickest_mixed_layer_angstrom": 3.6, "contact_atoms": 95, "contact_atoms_over_3.6_angstrom_from_the_semiconductors": 37, "structure_from_the_learned_potential": {"lattice_angstrom": [[-2.007, 10.427, 0.0], [-8.027, -6.951, 0.0], [2.694, 1.009, 40.588]], "species": ["Ti", "Ti", "Ti", "Ti", "Pt", "Pt", "Pt", "Pt", "Pt", "Pt", "Pt", "Pt", "Pt", "Pt", "Pt", "Pt", "Ge", "Pt", "Pt", "Ge", "Ge", "Ge", "Ge", "Pt", "Ti", "Ti", "Pt", "Ti", "Pt", "Pt", "Pt", "Ge", "Pt", "Ge", "Ge", "Ge", "Ge", "Ge", "Pt", "Pt", "Pt", "Ge", "Pt", "Ge", "Ge", "Ge", "Ge", "Ge", "Ge", "Ge", "Ge", "Ge", "Ge", "Ge", "Ge", "Ge", "Ge", "Ge", "Ge", "Ge", "Ge", "Ge", "Ge", "Ge", "Ge", "Ge", "Ge", "Ge", "Ge", "Ge", "Ge", "Ge", "Ge", "Ge", "Ge", "Ge", "Ge", "Ge", "Ge", "Ge", "Ge", "Ge", "Ge", "Ge", "Ge", "Ge", "Ge", "Ge", "Ge", "Ge", "Ge", "Ge", "Ge", "Ge", "Ge", "Ge", "Ge", "Ge", "Ge", "Ge", "Ge", "Ge", "Ge", "Ge", "Ge", "Ge", "Ge", "Ge", "Ge", "Ge", "Ge", "Ge", "Ge", "Ge", "Ge", "Ge", "Ge", "Ge", "Ge", "Ge", "Ge", "Ge", "Ge", "Ge", "Ge", "Ge", "Ge", "Ge", "Ge", "Ge", "Ge", "Ge", "Ge", "Ge", "Pt", "Pt", "Pt", "Ge", "Ge", "Ge", "Ge", "Ge", "Ge", "Pt", "Pt", "Pt", "Ti", "Pt", "Pt", "Ti", "Ti", "Pt", "Ti", "Ge", "Pt", "Ge", "Pt", "Pt", "Ge", "Ge", "Pt", "Pt", "Pt", "Pt", "Pt", "Pt", "Pt", "Pt", "Pt", "Pt", "Pt", "Pt", "Ti", "Ti", "Ti", "Ti", "Pt", "Pt", "Pt", "Pt", "Pt", "Pt", "Pt", "Pt", "Ti", "Ti", "Ti", "Ti", "Pt", "Pt", "Pt", "Pt", "Pt", "Pt", "Pt", "Pt", "Pt", "Pt", "Pt", "Pt", "Ti", "Ti", "Ti", "Ti", "Pt", "Pt", "Pt", "Pt"], "cartesian_positions_angstrom": [[-5.747, 2.281, -16.914], [-0.744, 0.591, -16.949], [-4.84, -2.89, -16.937], [-1.715, 5.796, -17.04], [-1.275, 3.242, -16.822], [-6.307, 4.972, -16.827], [-7.759, 0.567, -16.663], [-2.712, -1.165, -16.562], [-3.778, 4.034, -16.818], [-4.206, 6.664, -16.71], [-5.256, -0.278, -16.412], [-8.266, 3.217, -16.582], [-3.254, 1.474, -16.325], [-7.27, -2.017, -16.419], [-2.24, 8.405, -16.611], [-6.787, -4.649, -16.29], [-5.639, 5.965, -14.691], [-1.006, 1.961, -14.475], [-6.32, 3.515, -14.456], [-2.621, 6.838, -14.581], [-7.827, 1.505, -14.348], [-3.396, 3.297, -14.461], [-1.875, -0.431, -14.238], [-1.296, 4.748, -14.332], [-4.297, 0.626, -14.038], [-6.704, -3.316, -14.058], [-4.334, -2.069, -14.342], [-9.037, 3.926, -14.132], [-6.654, -0.588, -13.954], [-2.024, 8.735, -13.136], [-4.429, 6.844, -12.767], [-7.296, 5.024, -12.388], [-4.674, 2.746, -12.388], [-2.964, 4.852, -12.245], [-0.416, 2.119, -12.057], [-8.127, -1.6, -12.089], [-6.076, 0.664, -11.795], [-4.401, -2.131, -11.838], [-6.498, -3.419, -11.351], [-9.188, 3.614, -11.192], [-3.746, 0.214, -11.138], [-1.465, -0.707, -11.133], [-8.454, 0.658, -11.034], [-2.608, 2.54, -10.925], [-2.932, 7.264, -10.815], [-6.709, 3.116, -10.837], [-6.047, -3.454, -8.856], [-9.954, 3.479, -8.717], [-3.98, 0.004, -8.683], [-8.043, 0.04, -8.689], [-2.057, 3.381, -8.613], [-3.939, 6.975, -8.549], [-6.089, 3.465, -8.48], [-8.031, -2.319, -7.878], [-4.053, -2.325, -7.85], [-4.017, 4.615, -7.809], [-8.055, 4.727, -7.77], [-6.005, 1.117, -7.771], [-1.967, 1.09, -7.761], [-1.95, 8.155, -7.722], [-8.027, -2.317, -5.325], [-2.007, 8.11, -5.325], [-6.02, 1.158, -5.325], [-8.027, 4.634, -5.325], [-2.007, 1.158, -5.325], [-4.013, 4.634, -5.325], [-4.013, -2.317, -5.325], [-6.02, -1.158, -4.506], [-8.027, 2.317, -4.506], [-4.013, 2.317, -4.506], [-6.02, 5.793, -4.506], [-8.027, -4.634, -4.506], [-2.007, 5.793, -4.506], [-2.007, -1.158, -4.506], [-6.02, -1.158, -2.048], [-8.027, 2.317, -2.048], [-4.013, 2.317, -2.048], [-6.02, 5.793, -2.048], [-8.027, -4.634, -2.048], [-2.007, 5.793, -2.048], [-2.007, -1.158, -2.048], [-4.013, 0.0, -1.229], [-6.02, 3.476, -1.229], [-2.007, 3.476, -1.229], [-4.013, 6.951, -1.229], [-6.02, -3.476, -1.229], [-8.027, 0.0, -1.229], [-2.007, 10.427, -1.229], [-4.013, 0.0, 1.229], [-6.02, 3.476, 1.229], [-2.007, 3.476, 1.229], [-4.013, 6.951, 1.229], [-6.02, -3.476, 1.229], [-8.027, 0.0, 1.229], [0.0, 0.0, 1.229], [-2.007, 1.158, 2.048], [-4.013, 4.634, 2.048], [-8.027, -2.317, 2.048], [-2.007, 8.11, 2.048], [-4.013, -2.317, 2.048], [-6.02, 1.158, 2.048], [-8.027, 4.634, 2.048], [-2.007, 1.158, 4.506], [-4.013, 4.634, 4.506], [-8.027, -2.317, 4.506], [-2.007, 8.11, 4.506], [-4.013, -2.317, 4.506], [-6.02, 1.158, 4.506], [-8.027, 4.634, 4.506], [-8.027, -4.634, 5.325], [-2.007, 5.793, 5.325], [-6.02, -1.158, 5.325], [-8.027, 2.317, 5.325], [-2.007, -1.158, 5.325], [-4.013, 2.317, 5.325], [-6.02, 5.793, 5.325], [-5.994, -1.145, 7.706], [-8.013, -4.579, 7.729], [-8.043, 2.291, 7.767], [-2.013, -1.236, 7.786], [-3.997, 2.352, 7.836], [-1.971, 5.769, 7.849], [-6.028, 5.836, 7.911], [-0.038, 0.035, 8.462], [-4.001, -0.007, 8.551], [-7.934, 0.0, 8.655], [-6.086, 3.446, 8.679], [-6.087, -3.373, 8.709], [-1.933, 3.443, 8.765], [-3.957, 6.91, 8.8], [-0.594, 0.566, 10.78], [-7.21, -2.473, 10.881], [-4.625, 0.075, 10.932], [-6.582, 2.574, 11.017], [-7.128, 0.095, 11.016], [-1.235, 2.941, 11.175], [-3.881, 6.851, 11.277], [-9.446, 0.413, 11.79], [-2.552, 4.862, 11.902], [-3.485, 2.08, 12.015], [-8.471, 3.876, 12.023], [-6.228, 6.367, 12.067], [-3.202, -1.569, 12.151], [-4.991, 4.034, 12.238], [-6.696, -4.067, 12.666], [-2.761, 9.344, 12.689], [-1.012, 1.476, 13.46], [-7.292, 0.011, 13.832], [-1.863, 5.889, 14.073], [-4.248, 7.129, 14.217], [-6.348, 2.652, 14.143], [-6.273, 5.346, 14.337], [-5.104, -2.466, 14.278], [-7.831, -2.553, 14.382], [-8.751, 3.954, 14.486], [-9.185, 1.491, 14.472], [-3.284, 2.007, 14.554], [-2.753, -0.808, 14.582], [-3.866, 4.41, 14.58], [-5.035, 0.249, 14.551], [-0.566, 2.445, 15.838], [-6.02, 6.865, 16.527], [-7.574, 2.516, 16.601], [-6.548, -2.78, 16.599], [-3.523, 5.938, 16.658], [-5.562, 4.208, 16.732], [-5.087, 1.633, 16.694], [-4.557, -1.013, 16.706], [-1.585, 7.687, 16.734], [-1.043, 5.01, 16.732], [-2.063, 10.353, 16.801], [-2.507, 0.765, 16.87], [-8.105, 5.127, 16.917], [-7.095, -0.126, 16.746], [-4.038, 8.579, 17.02], [-2.957, 3.28, 17.036], [-2.574, 4.801, 19.169], [-6.601, 1.319, 19.002], [-1.546, -0.404, 19.219], [-5.561, -3.887, 19.13], [-4.59, 3.051, 19.148], [-8.586, -0.442, 19.06], [-3.568, -2.171, 19.119], [-7.584, -5.592, 19.164], [-4.068, 0.46, 18.96], [-8.095, -3.082, 18.85], [-5.059, 5.662, 18.889], [-9.104, 2.199, 18.922], [-2.047, 2.191, 19.206], [-6.077, -1.297, 19.019], [-3.054, 7.393, 19.183], [-7.091, 3.919, 19.148], [-3.583, 1.873, 21.5], [-7.573, -1.605, 21.352], [-4.607, 7.108, 21.448], [-8.583, 3.614, 21.502], [-5.582, 0.164, 21.355], [-1.567, 3.612, 21.465], [-6.59, 5.39, 21.497], [-2.581, 8.875, 21.528], [-5.047, -2.428, 21.806], [-1.083, 1.053, 21.937], [-6.096, 2.748, 21.793], [-2.068, 6.258, 21.605], [-3.096, -0.701, 21.514], [-7.109, -4.211, 21.483], [-4.104, 4.487, 21.462], [-8.1, 1.032, 21.344]]}, "structure_relaxed_in_r2scan": {"lattice_angstrom": [[-2.007, 10.427, 0.0], [-8.027, -6.951, 0.0], [2.768, 1.055, 40.46]], "species": ["Ti", "Ti", "Ti", "Ti", "Pt", "Pt", "Pt", "Pt", "Pt", "Pt", "Pt", "Pt", "Pt", "Pt", "Pt", "Pt", "Ge", "Pt", "Pt", "Ge", "Ge", "Ge", "Ge", "Pt", "Ti", "Ti", "Pt", "Ti", "Pt", "Pt", "Pt", "Ge", "Pt", "Ge", "Ge", "Ge", "Ge", "Ge", "Pt", "Pt", "Pt", "Ge", "Pt", "Ge", "Ge", "Ge", "Ge", "Ge", "Ge", "Ge", "Ge", "Ge", "Ge", "Ge", "Ge", "Ge", "Ge", "Ge", "Ge", "Ge", "Ge", "Ge", "Ge", "Ge", "Ge", "Ge", "Ge", "Ge", "Ge", "Ge", "Ge", "Ge", "Ge", "Ge", "Ge", "Ge", "Ge", "Ge", "Ge", "Ge", "Ge", "Ge", "Ge", "Ge", "Ge", "Ge", "Ge", "Ge", "Ge", "Ge", "Ge", "Ge", "Ge", "Ge", "Ge", "Ge", "Ge", "Ge", "Ge", "Ge", "Ge", "Ge", "Ge", "Ge", "Ge", "Ge", "Ge", "Ge", "Ge", "Ge", "Ge", "Ge", "Ge", "Ge", "Ge", "Ge", "Ge", "Ge", "Ge", "Ge", "Ge", "Ge", "Ge", "Ge", "Ge", "Ge", "Ge", "Ge", "Ge", "Ge", "Ge", "Ge", "Ge", "Ge", "Pt", "Pt", "Pt", "Ge", "Ge", "Ge", "Ge", "Ge", "Ge", "Pt", "Pt", "Pt", "Ti", "Pt", "Pt", "Ti", "Ti", "Pt", "Ti", "Ge", "Pt", "Ge", "Pt", "Pt", "Ge", "Ge", "Pt", "Pt", "Pt", "Pt", "Pt", "Pt", "Pt", "Pt", "Pt", "Pt", "Pt", "Pt", "Ti", "Ti", "Ti", "Ti", "Pt", "Pt", "Pt", "Pt", "Pt", "Pt", "Pt", "Pt", "Ti", "Ti", "Ti", "Ti", "Pt", "Pt", "Pt", "Pt", "Pt", "Pt", "Pt", "Pt", "Pt", "Pt", "Pt", "Pt", "Ti", "Ti", "Ti", "Ti", "Pt", "Pt", "Pt", "Pt"], "cartesian_positions_angstrom": [[-5.822, 2.25, -16.793], [-0.841, 0.53, -16.898], [-4.893, -2.934, -16.836], [-1.801, 5.76, -16.898], [-1.334, 3.194, -16.81], [-6.371, 4.907, -16.78], [-7.846, 0.537, -16.7], [-2.805, -1.21, -16.442], [-3.835, 3.996, -16.789], [-4.304, 6.618, -16.632], [-5.355, -0.285, -16.448], [-8.364, 3.165, -16.545], [-3.313, 1.424, -16.363], [-7.352, -2.047, -16.4], [-2.334, 8.358, -16.715], [-6.851, -4.678, -16.385], [-5.732, 5.907, -14.618], [-0.983, 1.967, -14.44], [-6.279, 3.397, -14.416], [-2.709, 6.856, -14.556], [-7.889, 1.47, -14.387], [-3.384, 3.179, -14.448], [-1.956, -0.404, -14.116], [-1.356, 4.754, -14.25], [-4.388, 0.523, -14.108], [-6.793, -3.37, -14.077], [-4.498, -2.148, -14.284], [-9.107, 3.856, -14.141], [-6.763, -0.632, -13.923], [-2.072, 8.718, -13.095], [-4.488, 6.86, -12.73], [-7.512, 5.013, -12.382], [-4.653, 2.664, -12.38], [-3.105, 4.822, -12.291], [-0.438, 2.087, -11.993], [-8.096, -1.652, -12.034], [-6.083, 0.6, -11.81], [-4.424, -2.174, -11.755], [-6.535, -3.422, -11.239], [-9.231, 3.538, -11.142], [-3.78, 0.191, -11.1], [-1.52, -0.734, -11.118], [-8.456, 0.624, -11.036], [-2.639, 2.485, -10.863], [-2.939, 7.214, -10.81], [-6.697, 3.123, -10.897], [-6.021, -3.435, -8.809], [-9.95, 3.502, -8.693], [-3.978, 0.023, -8.643], [-8.045, 0.036, -8.672], [-2.054, 3.4, -8.612], [-3.934, 6.988, -8.523], [-6.074, 3.476, -8.526], [-8.028, -2.321, -7.877], [-4.039, -2.304, -7.837], [-4.01, 4.621, -7.806], [-8.033, 4.73, -7.771], [-6.011, 1.132, -7.782], [-1.958, 1.106, -7.756], [-1.942, 8.182, -7.724], [-8.027, -2.317, -5.325], [-2.007, 8.11, -5.325], [-6.02, 1.158, -5.325], [-8.027, 4.634, -5.325], [-2.007, 1.158, -5.325], [-4.013, 4.634, -5.325], [-4.013, -2.317, -5.325], [-6.02, -1.158, -4.506], [-8.027, 2.317, -4.506], [-4.013, 2.317, -4.506], [-6.02, 5.793, -4.506], [-8.027, -4.634, -4.506], [-2.007, 5.793, -4.506], [-2.007, -1.158, -4.506], [-6.02, -1.158, -2.048], [-8.027, 2.317, -2.048], [-4.013, 2.317, -2.048], [-6.02, 5.793, -2.048], [-8.027, -4.634, -2.048], [-2.007, 5.793, -2.048], [-2.007, -1.158, -2.048], [-4.013, 0.0, -1.229], [-6.02, 3.476, -1.229], [-2.007, 3.476, -1.229], [-4.013, 6.951, -1.229], [-6.02, -3.476, -1.229], [-8.027, 0.0, -1.229], [-2.007, 10.427, -1.229], [-4.013, 0.0, 1.229], [-6.02, 3.476, 1.229], [-2.007, 3.476, 1.229], [-4.013, 6.951, 1.229], [-6.02, -3.476, 1.229], [-8.027, 0.0, 1.229], [0.0, 0.0, 1.229], [-2.007, 1.158, 2.048], [-4.013, 4.634, 2.048], [-8.027, -2.317, 2.048], [-2.007, 8.11, 2.048], [-4.013, -2.317, 2.048], [-6.02, 1.158, 2.048], [-8.027, 4.634, 2.048], [-2.007, 1.158, 4.506], [-4.013, 4.634, 4.506], [-8.027, -2.317, 4.506], [-2.007, 8.11, 4.506], [-4.013, -2.317, 4.506], [-6.02, 1.158, 4.506], [-8.027, 4.634, 4.506], [-8.027, -4.634, 5.325], [-2.007, 5.793, 5.325], [-6.02, -1.158, 5.325], [-8.027, 2.317, 5.325], [-2.007, -1.158, 5.325], [-4.013, 2.317, 5.325], [-6.02, 5.793, 5.325], [-5.981, -1.155, 7.709], [-7.994, -4.58, 7.729], [-8.022, 2.297, 7.76], [-2.006, -1.23, 7.789], [-3.982, 2.349, 7.841], [-1.955, 5.765, 7.834], [-6.021, 5.82, 7.918], [-0.009, 0.027, 8.443], [-3.987, -0.011, 8.539], [-7.93, 0.002, 8.616], [-6.063, 3.436, 8.675], [-6.064, -3.388, 8.701], [-1.914, 3.448, 8.734], [-3.942, 6.903, 8.748], [-0.507, 0.562, 10.77], [-7.176, -2.5, 10.834], [-4.614, 0.041, 10.914], [-6.57, 2.514, 10.998], [-7.123, 0.069, 10.992], [-1.217, 2.947, 11.173], [-3.871, 6.876, 11.201], [-9.479, 0.42, 11.585], [-2.709, 4.784, 11.686], [-3.486, 2.056, 12.001], [-8.412, 3.871, 12.048], [-6.23, 6.331, 12.088], [-3.202, -1.62, 12.157], [-5.066, 3.959, 12.373], [-6.692, -4.062, 12.665], [-2.749, 9.306, 12.676], [-1.036, 1.443, 13.365], [-7.252, -0.007, 13.832], [-1.899, 5.92, 13.772], [-4.374, 7.082, 14.205], [-6.471, 2.53, 14.196], [-6.394, 5.278, 14.416], [-5.17, -2.506, 14.299], [-7.896, -2.485, 14.315], [-8.843, 3.818, 14.465], [-9.225, 1.365, 14.45], [-3.294, 2.002, 14.523], [-2.683, -0.783, 14.576], [-3.853, 4.448, 14.59], [-4.977, 0.205, 14.493], [-0.597, 2.499, 15.723], [-6.051, 6.868, 16.552], [-7.578, 2.522, 16.644], [-6.579, -2.788, 16.606], [-3.534, 5.982, 16.653], [-5.552, 4.227, 16.778], [-5.081, 1.64, 16.671], [-4.574, -0.999, 16.687], [-1.573, 7.715, 16.758], [-1.043, 5.045, 16.703], [-2.07, 10.381, 16.826], [-2.512, 0.787, 16.847], [-8.127, 5.137, 16.741], [-7.098, -0.099, 16.581], [-4.033, 8.597, 16.878], [-2.94, 3.317, 16.919], [-2.572, 4.818, 19.105], [-6.591, 1.328, 18.978], [-1.548, -0.388, 19.179], [-5.57, -3.875, 19.041], [-4.579, 3.061, 19.084], [-8.582, -0.422, 19.033], [-3.566, -2.15, 19.046], [-7.593, -5.576, 19.097], [-4.07, 0.467, 18.97], [-8.103, -3.046, 18.882], [-5.059, 5.679, 18.936], [-9.094, 2.212, 18.958], [-2.041, 2.216, 19.117], [-6.079, -1.282, 18.989], [-3.058, 7.413, 19.126], [-7.098, 3.938, 19.07], [-3.573, 1.877, 21.387], [-7.579, -1.595, 21.29], [-4.605, 7.114, 21.381], [-8.595, 3.632, 21.393], [-5.581, 0.161, 21.328], [-1.56, 3.618, 21.388], [-6.582, 5.387, 21.412], [-2.585, 8.879, 21.486], [-5.06, -2.427, 21.635], [-1.071, 1.055, 21.796], [-6.088, 2.761, 21.576], [-2.066, 6.26, 21.515], [-3.091, -0.703, 21.458], [-7.095, -4.193, 21.395], [-4.088, 4.49, 21.396], [-8.105, 1.037, 21.298]]}}], "notes_on_the_results": {"notes": ["at hole barriers under 0.02 eV the Fermi level is inside r²SCAN's own valence band, whose holes may hold the barrier up", "in all of its cells the two crystals have mixed, so the interface isn't abrupt: the barrier there is that of the mixed layer found, and not of the contact's own crystal and face, and the interface energy includes the heat of that reaction, as far as this thin cell and short search let it go", "the search could add or remove atoms at the chemical potentials given, as if from a reservoir, and the interface energy includes what that gained; had the two crystals been their only source, with pure elements left over, the same cells would give 0.83 J/m², or less if those elements reacted in turn"]}, "run_times": ["structure search with the learned potential PET-MAD, 2 runs (207 to 208 atoms): 862 to 961 s each on 16 vCPUs (AMD EPYC).", "r²SCAN relaxation in our DFT code, 2 runs (207 to 208 atoms): 235 to 459 s each on 60 vCPUs (AMD EPYC).", "r²SCAN single point in our DFT code (207 atoms): 928 s on 60 vCPUs (AMD EPYC).", "r²SCAN single point in our DFT code (208 atoms): 361 s on 60 vCPUs (AMD EPYC)."]}